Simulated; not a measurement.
{"formula": "Ba2Mg4Zn3In", "space_group": "P-4m2", "property": "magnetic ground state among collinear orders", "method": {"name": "r²SCAN", "program": "dft", "known_error": "On metals with no moment on V to Ni or in an f shell in our tests, it told rightly whether a magnet has a net moment or is an antiferromagnet in 4 of 7, gave moments to 7 of 18 that have no magnetic order, and made weak magnets' moments several times too large. Its competing phases and elements may have used any of our builds. Put on one zero, their energies agreed within 0.13 meV per atom in nine of ten, but about one magnetic run in fifty ended in another state."}, "notes": ["The moments are spins alone, and a site's is that within a sphere whose radius is about 0.4 of its atom's shortest bond.", "A label such as Mg1 counts that element's sites, in the structure's order.", "The polarisation is averaged over about 0.1 eV.", "r²SCAN can give a metal moments that are too large, or that the real one lacks, and can choose the wrong order."], "caution": "Some of these results are doubtful; see the notes after them.", "structure": {"cell": {"a": 4.968, "c": 11.033}, "sites": [["Ba", "2g", 0, 0.5, 0.2555], ["Mg", "1a", 0, 0, 0], ["Mg", "1b", 0.5, 0.5, 0], ["Mg", "2g", 0, 0.5, 0.6359], ["Zn", "1c", 0.5, 0.5, 0.5], ["Zn", "2g", 0, 0.5, 0.8855], ["In", "1d", 0, 0, 0.5]], "relaxed_in": "r²SCAN", "starting_structure": "a calculated one from the Alexandria database"}, "values": {"magnetic_order": "ferromagnetic", "kind_of_order_is_decided_in_this_method": false, "net_moment_μB_per_formula_unit": 0.63, "magnetisation_T": 0.027, "site_moments_μB": {"Ba": 0.05, "Mg1": 0.03, "Zn1": 0.07}, "spin_polarisation_at_fermi_level_percent": 5, "list_of_orders": [{"order": "parallel spins", "energy_meV_per_magnetic_atom": 0}, {"order": "no moments", "energy_meV_per_magnetic_atom": 40}]}, "ground_state": {"method": "r²SCAN", "program": "dft", "energy_above_hull_meV_per_atom": 92}, "notes_on_the_results": {"notes": ["By their coarse meshes of k-points, the list's energies can be several meV off.", "The crystal's relaxation moved far from the starting structure.", "The magnetic order is undecided, since no order with opposed spins was tried. The values are for parallel spins.", "This is the lowest state found from two collinear starts. The list's distances and energies, per magnetic atom, are from rougher runs with fewer k-points, on the structure relaxed from parallel spins. With the full k-points, and relaxed only where that promised a gain, the best other state lies 35 meV per magnetic atom higher. Most of the moment lies outside the spheres of the atoms that count as magnetic, so these energies aren't couplings between those atoms' spins. The atoms that count as magnetic here are 1/3 of the Zn."]}}